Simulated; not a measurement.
{"formula": "InGa7O12", "space_group": "P-1", "property": "point defect", "of": {"defect": "interstitial Ga"}, "method": {"name": "r²SCAN supercell at one k-point, searched from several starting structures in PBEsol, relaxed in VASP, given its energies by single points in our DFT code, corrected for its size, and set against HSE06's band edges", "program": "VASP 6.6.1 for the supercells' structures, with our DFT code for their energies, our DFT code for the band edges and the permittivity, and pydefect 0.10.1 for the correction", "known_error": "This sort of defect wasn't checked systematically, but donors' levels deeper than 0.1 eV were 0.4 eV from measured ones on average, and anion vacancies' 0.6 eV; formation energies were 0.5 eV off for Schottky and Frenkel pairs, nearly all in halides, and a like calculation of neutral oxygen vacancies was 0.8 eV off. All those tests but the oxygen vacancies' had VASP's energies for the supercells, and not our DFT code's. The cells weren't relaxed again in our DFT code, which would usually change the energies only slightly. A capture's relaxation and emission peak are more sensitive to that."}, "notes": ["Charges from +3 to +1 were calculated, in a supercell of 120 atoms whose images lie 9.9 Å apart. There, at one mean-value k-point, away from Γ, VASP relaxed nine defect structures with PBEsol, and then, with r²SCAN, the best at each charge that the defect held. A relaxation stops, often at its first step in the second functional, once it is predicted to gain under 4 meV more in the first or 8 meV in the second, and that gain is counted. One that runs out of steps may have up to 50 meV left. The size correction (after Kumagai and Oba) uses a static permittivity of 9.9 to 12.3 by axis.", "The remaining notes are on the crystal's structure and ground state.", "The gap in r²SCAN is typically 20 to 30% too narrow, by our tests."], "caution": "Some of these results are doubtful; see the notes after them.", "values": {"host_band_gap_eV": 3.94, "stable_charges": [3, 1], "further_charges_may_be_stable": true, "transition_levels": [{"charges": "+3/+1", "above_valence_band_eV": 3.61, "below_conduction_band_eV": 0.33}], "formation_energy_with_fermi_level_at_valence_band_top_eV": {"+3": -5.84, "+2": -2.02, "+1": 1.37}, "formation_energy_with_fermi_level_in_mid_gap_eV": 0.06, "growth_for_these_energies": {"favours_the_defect": "most", "chemical_potentials_from_elements_at_0_K_eV": {"Ga": -0.59}, "in_equilibrium_with": ["the phases into which the crystal would decompose, in its place", "solid Ga₂O₃ from the Materials Project", "solid InO from Alexandria"]}, "opposite_growth": {"chemical_potentials_from_elements_at_0_K_eV": {"Ga": -3.57}, "in_equilibrium_with": ["the phases into which the crystal would decompose, in its place", "O₂ gas at 1000 K and 1 bar", "solid InGaO₃ from the Materials Project"], "adds_to_formation_energy_eV": 2.98}, "capture_of_a_carrier": {"charge_before": 1, "captures": "hole", "zero_phonon_line_eV": 3.39, "relaxation_energy_eV": 1.37, "mean_phonon_energy_meV": 48, "huang_rhys_factor": null, "classical_barrier_to_nonradiative_capture_eV": 0.74, "emission_peak_if_radiative_eV": 2.02, "emission_width_at_300_K_eV": 0.71}}, "structure": {"cell": {"a": 7.648, "b": 7.747, "c": 8.508, "alpha": 72.23, "beta": 75.52, "gamma": 67.08}, "sites": [["In", "2i", 0.0227, 0.2895, 0.2882], ["Ga", "2i", 0.0923, 0.0959, 0.7071], ["Ga", "2i", 0.1645, 0.6662, 0.0469], ["Ga", "2i", 0.2274, 0.4593, 0.4589], ["Ga", "2i", 0.2801, 0.0402, 0.0355], ["Ga", "2i", 0.3498, 0.8414, 0.4509], ["Ga", "2i", 0.4175, 0.4071, 0.7948], ["Ga", "2i", 0.4774, 0.2107, 0.2099], ["O", "2i", 0.0352, 0.3173, 0.536], ["O", "2i", 0.0561, 0.2724, 0.0384], ["O", "2i", 0.1259, 0.8711, 0.1334], ["O", "2i", 0.1369, 0.8988, 0.6093], ["O", "2i", 0.2163, 0.4606, 0.6877], ["O", "2i", 0.2259, 0.4456, 0.2201], ["O", "2i", 0.3023, 0.0197, 0.8104], ["O", "2i", 0.3021, 0.0537, 0.2687], ["O", "2i", 0.3708, 0.6182, 0.8786], ["O", "2i", 0.3724, 0.6361, 0.3702], ["O", "2i", 0.4452, 0.2248, 0.4411], ["O", "2i", 0.4649, 0.1912, 0.973]], "relaxed_in": "r²SCAN", "starting_structure": "an ordered model of a disordered alloy, made by putting other elements into a structure from the Materials Project or the Crystallography Open Database and relaxing it with the learned potential PET-OMat"}, "ground_state": {"method": "r²SCAN", "program": "our DFT code", "energy_above_hull_meV_per_atom": 7, "magnetic_order": "none"}, "notes_on_the_results": {"notes": ["Aligned by the mean electrostatic potential, HSE06's valence-band top lies 0.85 eV below r²SCAN's, and its conduction-band bottom 0.31 eV above r²SCAN's, whose gap is 2.78 eV with the supercell's settings. Unless it is said below, a deep level stays put while those edges move, so its depth changes by that edge's shift.", "The formation energies and levels are from single points in our DFT code with r²SCAN, at the same k-point, on the structures that VASP relaxed: the perfect cell's and the defect's at charges of +3, +2 and +1. The elements' energies are our DFT code's too, as the chemical potentials are. The structures, the spins, the orbitals that decide which states count, the band masses and the relaxation that follows a capture are VASP's. So are r²SCAN's own gap and band edges above, and the energy by which the perfect crystal traps a carrier, which therefore compares only roughly with the energies here.", "The level (+3/+1) takes more than one electron at once (negative U), and there the charge +2 lies 0.22 eV higher.", "At a charge of +3, it has 4 O at 1.80 to 1.89 Å, and one Ga atom has moved 1.4 Å away from it. At a charge of +1, it has 3 O at 1.88 to 2.04 Å.", "These energies put the crystal 7 meV per atom above its competing phases of other formulas, which is within the functional's error, so it is taken as level with them, which narrows the chemical potentials' range or fixes them. From its element at 0 K, whatever else that would form, it costs 0.59 eV less.", "At a charge of +1 the defect can capture a hole from the valence-band top, which frees 3.39 eV. The atoms then move, by 7.5 amu^½ Å in mass-weighted distance, and give 1.37 eV to phonons, so the emission peaks at 2.02 eV. Of that relaxation, 0.27 eV is the correction for the cell's size, mostly for the ions' polarisation beyond it. The motion and its forces are only those within the cell. By the forces that set off that motion, the phonons' mean energy is 48 meV, and so the Huang–Rhys factor is 29. That makes the band 0.60 eV wide at half its height in the cold, and 0.71 eV at 300 K. The two states' parabolas cross 0.74 eV up, which is the classical barrier to capture without light. Any error in HSE06's gap passes into these energies. This capture is at the level (+2/+1), 3.39 eV above the valence-band top and 0.54 eV below the conduction-band bottom. That isn't among the levels above, since the state at a charge of +2 misses being stable by 0.22 eV where it comes nearest. In that state, with one unpaired electron, it has 4 O at 1.82 to 1.89 Å, and one In atom has moved 0.9 Å away from it. Stiff modes rule the phonons' mean energy, and far softer ones the atoms' motion, so that Huang–Rhys factor can't be trusted. The hole is taken from its band's edge, though by this method it first traps itself in this crystal, by 0.78 eV, which would lower the zero-phonon line by as much. In our tests in GaN, this method's emission peaks were 0.15 to 0.9 eV too low.", "No run was made at a negative charge, since the search stops where PBEsol shows no level of the defect's own for more electrons, so such a state isn't ruled out.", "No charge more negative than +1 was calculated. The defect may rearrange again to take more carriers, so which of those are stable isn't known.", "These numbers aren't settled, and are only for information. With the Fermi level at the valence-band top, the formation energy came out at 5.28 eV at a charge of 0. Counted from the valence-band top, the runs put the level (+1/0) at 3.90 eV.", "O₂ is taken as no richer than at 1000 K and 1 bar, and all else is at 0 K. With the Fermi level less than 1.95 eV above the valence-band top its energy is below zero, so it would form until it had pushed the Fermi level back.", "The size correction reaches 1.7 eV, so the energy at a charge of +3 is less sure. Each charge's spin was chosen in PBEsol, at a k-point that splits degenerate levels, so a higher one may be the true one. Only its likeliest places were calculated, so a lower one may have been missed. Only the nearest neighbours are listed, so longer bonds may be left out. HSE06 often makes so wide a gap too narrow, by a few tenths of an eV or, in the widest, by over 2 eV, so levels may lie further from one edge or both than is given, and one just inside the true gap may be missed. The edges' error also passes into the formation energies of charged states, and of those with a shallow or localised carrier."]}, "run_times": {"this_property": ["Our DFT code, r²SCAN single point, 5 runs: from 18 s (40 atoms, 3×3×3 k-mesh) to 1.8 min (121 atoms, 1 k-point, spin-polarised, charged cell) on 4 vCPUs (Intel Xeon), summing to 5.6 min.", "Our DFT code, HSE06 single point (40 atoms, 3×3×3 k-mesh): 2.3 min on 32 vCPUs (AMD EPYC).", "Our DFT code, r²SCAN single point with band energies (40 atoms, 48 k-points, bands at 4 k-points): 41 s on 4 vCPUs (Intel Xeon 6975P-C).", "Our DFT code, r²SCAN DFPT Γ-point phonons, permittivity and Born charges with their ground state (40 atoms, 48 k-points, further k-points of its own for the field's response): 7.9 min on 16 vCPUs (AMD EPYC).", "pydefect, finite-size charge corrections, 14 runs: 2 to 4 s each on 4 vCPUs, summing to 32 s.", "Its runs, timed or not, include those on the perfect crystal, and any on an element, but not those behind its hull of competing phases."]}}